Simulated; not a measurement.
{"formula": "La6Sb2PTe3", "space_group": "C2/m", "property": "plasma frequency and Fermi velocity", "method": {"name": "r²SCAN+rVV10", "program": "The DFT code and BoltzTraP2 26.3.1", "known_error": "In our tests on 28 metals, its plasma frequencies missed the measured ones by 13% in the median and were mostly too high, most of all in the magnets Fe and FeSn, at 1.7 and 2.6 times the measured."}, "notes": ["BoltzTraP2 interpolated the bands from 3033 irreducible k-points. The sums over the Fermi surface are at 300 K, without spin–orbit coupling. The plasma frequency is Drude's, unscreened. All electrons are taken to have one mean free path λ, which isn't calculated. Correlations that make electrons heavier are left out."], "values": {"plasma_frequency_eV": 2.58, "rms_fermi_velocity_1e5_m_per_s": 4.43, "resistivity_times_mean_free_path_1e-16_ohm_m2": 35.0, "lowest_plasma_frequency_eV": 2.31, "highest_plasma_frequency_eV": 2.8, "resistivity_times_mean_free_path_along_best_axis_1e-16_ohm_m2": 29.9, "resistivity_times_mean_free_path_along_worst_axis_1e-16_ohm_m2": 43.1}, "structure": {"cell": {"a": 19.837, "b": 4.515, "c": 9.131, "beta": 103.81}, "sites": [["La", "4i", 0.1546, 0, 0.0813], ["La", "4i", 0.1675, 0, 0.5792], ["La", "4i", 0.5, 0, 0.2229], ["Sb", "4i", 0.3341, 0, 0.6672], ["P", "2a", 0, 0, 0], ["Te", "2c", 0, 0, 0.5], ["Te", "4i", 0.3297, 0, 0.1644]], "relaxed_in": "r²SCAN+rVV10", "starting_structure": "a calculated one from the Alexandria database"}, "ground_state": {"method": "r²SCAN+rVV10", "program": "dft", "energy_above_hull_meV_per_atom": 12, "magnetic_order": "none"}, "notes_on_the_results": {"notes": ["The plasma frequency is 2.80 eV along b, 2.60 at 7° from a and 2.31 at 7° from the normal to the ab plane, with a root mean square of 2.58. On their own k-mesh, these sums have 0.43 states per eV and atom at the Fermi level.", "The resistivity times λ is 29.9 × 10⁻¹⁶ Ω m² along b, 34.4 at 6° from a and 43.1 at 6° from the normal to the ab plane, with a harmonic mean of 35.0."]}, "run_times": {"this_property": ["r²SCAN+rVV10 single point with band energies, 10 runs (12 atoms, 135 k-points): from 23 s (bands at 58 k-points) to 2.3 min (bands at 1,516 k-points) on 16 vCPUs (AMD EPYC), summing to 9.8 min.", "BoltzTraP2, band interpolation and Boltzmann transport, 5 runs (12 atoms): from 2 s (4 bands, 58 irreducible k-points) to 40 s (5 bands, 3,033 irreducible k-points) on 4 vCPUs (Intel Xeon), summing to 53 s.", "Together these used 2.7 vCPU-hours."]}}